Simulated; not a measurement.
{"series": "Responses to fields and strains: AlN with n Mg on cation sites and n Si on cation sites, in a cell of 48 formula units, as a film at -2% strain", "what_changes": "the number n", "about": "These values are gathered from the members' own records, and the series may have further members that aren't given here. A pair of members is compared in the methods that have both. The methods disagree on it if two put it in opposite orders, each by more than any stated margin, and it's otherwise too close to tell if one is within that margin. Signs are counted likewise. A percentage is null where the mean size is within the margin. Agreement between methods doesn't show that they're right.", "quantities": [{"quantity": "the wurtzite phase's static permittivity along c", "methods_and_checks": ["DFT, for one domain at 0 K, from structures that the learned potential PET-MAD proposed. Each functional has its own relaxations. Against measurements, the static permittivity of stress-free cells in r²SCAN+rVV10 had errors of −35 to +15% (9 values) in AlN and its alloys."], "members": [{"member": "n = 0 (Al48N48)", "r²SCAN+rVV10": 8.81, "r²SCAN": 8.84, "PBEsol": 9.41, "LDA": 9.16}, {"member": "n = 4 (Al40Mg4Si4N48)", "r²SCAN+rVV10": 8.98, "r²SCAN": 9.02, "PBEsol": 9.61, "LDA": 9.36}, {"member": "n = 8 (Al32Mg8Si8N48)", "r²SCAN+rVV10": 9.07, "r²SCAN": 9.11, "PBEsol": 9.71, "LDA": 9.44}], "agreement": {"margin": 0.05, "all methods": {"on_each_member's_sign": {"agree": 3, "disagree": 0}, "on_each_pair's_order": {"agree": 3, "disagree": 0}}, "r²SCAN against r²SCAN+rVV10": {"on_each_member's_sign": {"agree": 3, "disagree": 0}, "on_each_pair's_order": {"agree": 3, "disagree": 0}, "mean_difference": 0.0367, "mean_absolute_difference_as_percent_of_the_mean_size": 0.4, "mean_absolute_difference_in_changes_between_members_as_percent_of_their_mean_size": 3.8}, "PBEsol against r²SCAN+rVV10": {"on_each_member's_sign": {"agree": 3, "disagree": 0}, "on_each_pair's_order": {"agree": 3, "disagree": 0}, "mean_difference": 0.623, "mean_absolute_difference_as_percent_of_the_mean_size": 7.0, "mean_absolute_difference_in_changes_between_members_as_percent_of_their_mean_size": 15.4}, "LDA against r²SCAN+rVV10": {"on_each_member's_sign": {"agree": 3, "disagree": 0}, "on_each_pair's_order": {"agree": 3, "disagree": 0}, "mean_difference": 0.367, "mean_absolute_difference_as_percent_of_the_mean_size": 4.1, "mean_absolute_difference_in_changes_between_members_as_percent_of_their_mean_size": 11.5}}}, {"quantity": "the wurtzite phase's e33, in C/m²", "methods_and_checks": ["DFT, for one domain at 0 K, from structures that the learned potential PET-MAD proposed. Each functional has its own relaxations. Against measurements, the constants e of stress-free cells in r²SCAN+rVV10 had errors of −13 to +24% (14 values) in AlN and its alloys."], "members": [{"member": "n = 0 (Al48N48)", "r²SCAN+rVV10": 1.18, "r²SCAN": 1.13, "PBEsol": 1.24, "LDA": 1.3}, {"member": "n = 4 (Al40Mg4Si4N48)", "r²SCAN+rVV10": 1.14, "r²SCAN": 1.09, "PBEsol": 1.2, "LDA": 1.27}, {"member": "n = 8 (Al32Mg8Si8N48)", "r²SCAN+rVV10": 1.09, "r²SCAN": 1.04, "PBEsol": 1.15, "LDA": 1.22}], "agreement": {"margin": 0.015, "all methods": {"on_each_member's_sign": {"agree": 3, "disagree": 0}, "on_each_pair's_order": {"agree": 3, "disagree": 0}}, "r²SCAN against r²SCAN+rVV10": {"on_each_member's_sign": {"agree": 3, "disagree": 0}, "on_each_pair's_order": {"agree": 3, "disagree": 0}, "mean_difference": -0.05, "mean_absolute_difference_as_percent_of_the_mean_size": 4.4, "mean_absolute_difference_in_changes_between_members_as_percent_of_their_mean_size": 0.0}, "PBEsol against r²SCAN+rVV10": {"on_each_member's_sign": {"agree": 3, "disagree": 0}, "on_each_pair's_order": {"agree": 3, "disagree": 0}, "mean_difference": 0.06, "mean_absolute_difference_as_percent_of_the_mean_size": 5.3, "mean_absolute_difference_in_changes_between_members_as_percent_of_their_mean_size": 0.0}, "LDA against r²SCAN+rVV10": {"on_each_member's_sign": {"agree": 3, "disagree": 0}, "on_each_pair's_order": {"agree": 3, "disagree": 0}, "mean_difference": 0.127, "mean_absolute_difference_as_percent_of_the_mean_size": 11.1, "mean_absolute_difference_in_changes_between_members_as_percent_of_their_mean_size": 11.1}}}, {"quantity": "the wurtzite phase's d33 with its plane clamped, in pm/V", "methods_and_checks": ["DFT, for one domain at 0 K, from structures that the learned potential PET-MAD proposed. Each functional has its own relaxations. Against measurements, the constants d of stress-free cells in r²SCAN+rVV10 had errors of −22 to +28% (9 values) in AlN and its alloys."], "members": [{"member": "n = 0 (Al48N48)", "r²SCAN+rVV10": 2.65, "r²SCAN": 2.56, "PBEsol": 3.0, "LDA": 3.0}, {"member": "n = 4 (Al40Mg4Si4N48)", "r²SCAN+rVV10": 2.72, "r²SCAN": 2.62, "PBEsol": 3.09, "LDA": 3.11}, {"member": "n = 8 (Al32Mg8Si8N48)", "r²SCAN+rVV10": 2.71, "r²SCAN": 2.61, "PBEsol": 3.07, "LDA": 3.1}], "agreement": {"margin": 0.05, "all methods": {"on_each_member's_sign": {"agree": 3, "disagree": 0}, "on_each_pair's_order": {"agree": 1, "disagree": 0, "too_close_to_tell": 2}}, "r²SCAN against r²SCAN+rVV10": {"on_each_member's_sign": {"agree": 3, "disagree": 0}, "on_each_pair's_order": {"agree": 1, "disagree": 0, "too_close_to_tell": 2}, "mean_difference": -0.0967, "mean_absolute_difference_as_percent_of_the_mean_size": 3.6, "mean_absolute_difference_in_changes_between_members_as_percent_of_their_mean_size": null}, "PBEsol against r²SCAN+rVV10": {"on_each_member's_sign": {"agree": 3, "disagree": 0}, "on_each_pair's_order": {"agree": 2, "disagree": 0, "too_close_to_tell": 1}, "mean_difference": 0.36, "mean_absolute_difference_as_percent_of_the_mean_size": 13.4, "mean_absolute_difference_in_changes_between_members_as_percent_of_their_mean_size": null}, "LDA against r²SCAN+rVV10": {"on_each_member's_sign": {"agree": 3, "disagree": 0}, "on_each_pair's_order": {"agree": 2, "disagree": 0, "too_close_to_tell": 1}, "mean_difference": 0.377, "mean_absolute_difference_as_percent_of_the_mean_size": 14.0, "mean_absolute_difference_in_changes_between_members_as_percent_of_their_mean_size": null}}}, {"quantity": "the wurtzite phase's thickness coupling kt², in %", "methods_and_checks": ["DFT, for one domain at 0 K, from structures that the learned potential PET-MAD proposed. Each functional has its own relaxations. Against measurements, the coupling of stress-free cells in r²SCAN+rVV10 had errors of −4 to +94% (7 values) in AlN and its alloys."], "members": [{"member": "n = 0 (Al48N48)", "r²SCAN+rVV10": 3.9, "r²SCAN": 3.6, "PBEsol": 4.3, "LDA": 4.6}, {"member": "n = 4 (Al40Mg4Si4N48)", "r²SCAN+rVV10": 3.7, "r²SCAN": 3.5, "PBEsol": 4.2, "LDA": 4.5}, {"member": "n = 8 (Al32Mg8Si8N48)", "r²SCAN+rVV10": 3.6, "r²SCAN": 3.3, "PBEsol": 3.9, "LDA": 4.3}], "agreement": {"margin": 0.15, "all methods": {"on_each_member's_sign": {"agree": 3, "disagree": 0}, "on_each_pair's_order": {"agree": 1, "disagree": 0, "too_close_to_tell": 2}}, "r²SCAN against r²SCAN+rVV10": {"on_each_member's_sign": {"agree": 3, "disagree": 0}, "on_each_pair's_order": {"agree": 1, "disagree": 0, "too_close_to_tell": 2}, "mean_difference": -0.267, "mean_absolute_difference_as_percent_of_the_mean_size": 7.1, "mean_absolute_difference_in_changes_between_members_as_percent_of_their_mean_size": 33.3}, "PBEsol against r²SCAN+rVV10": {"on_each_member's_sign": {"agree": 3, "disagree": 0}, "on_each_pair's_order": {"agree": 1, "disagree": 0, "too_close_to_tell": 2}, "mean_difference": 0.4, "mean_absolute_difference_as_percent_of_the_mean_size": 10.7, "mean_absolute_difference_in_changes_between_members_as_percent_of_their_mean_size": 66.7}, "LDA against r²SCAN+rVV10": {"on_each_member's_sign": {"agree": 3, "disagree": 0}, "on_each_pair's_order": {"agree": 1, "disagree": 0, "too_close_to_tell": 2}, "mean_difference": 0.733, "mean_absolute_difference_as_percent_of_the_mean_size": 19.6, "mean_absolute_difference_in_changes_between_members_as_percent_of_their_mean_size": 33.3}}}, {"quantity": "the wurtzite phase's C33, in GPa", "methods_and_checks": ["DFT, for one domain at 0 K, from structures that the learned potential PET-MAD proposed. Each functional has its own relaxations. Against measurements, the stiffness of stress-free cells in r²SCAN+rVV10 had errors of −16 to +14% (19 values) in AlN and its alloys."], "members": [{"member": "n = 0 (Al48N48)", "r²SCAN+rVV10": 444.0, "r²SCAN": 443.0, "PBEsol": 412.0, "LDA": 432.0}, {"member": "n = 4 (Al40Mg4Si4N48)", "r²SCAN+rVV10": 420.0, "r²SCAN": 418.0, "PBEsol": 389.0, "LDA": 408.0}, {"member": "n = 8 (Al32Mg8Si8N48)", "r²SCAN+rVV10": 402.0, "r²SCAN": 400.0, "PBEsol": 373.0, "LDA": 392.0}], "agreement": {"margin": 1.5, "all methods": {"on_each_member's_sign": {"agree": 3, "disagree": 0}, "on_each_pair's_order": {"agree": 3, "disagree": 0}}, "r²SCAN against r²SCAN+rVV10": {"on_each_member's_sign": {"agree": 3, "disagree": 0}, "on_each_pair's_order": {"agree": 3, "disagree": 0}, "mean_difference": -1.67, "mean_absolute_difference_as_percent_of_the_mean_size": 0.4, "mean_absolute_difference_in_changes_between_members_as_percent_of_their_mean_size": 2.4}, "PBEsol against r²SCAN+rVV10": {"on_each_member's_sign": {"agree": 3, "disagree": 0}, "on_each_pair's_order": {"agree": 3, "disagree": 0}, "mean_difference": -30.7, "mean_absolute_difference_as_percent_of_the_mean_size": 7.3, "mean_absolute_difference_in_changes_between_members_as_percent_of_their_mean_size": 7.1}, "LDA against r²SCAN+rVV10": {"on_each_member's_sign": {"agree": 3, "disagree": 0}, "on_each_pair's_order": {"agree": 3, "disagree": 0}, "mean_difference": -11.3, "mean_absolute_difference_as_percent_of_the_mean_size": 2.7, "mean_absolute_difference_in_changes_between_members_as_percent_of_their_mean_size": 4.8}}}]}